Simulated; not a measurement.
{"formula": "RbMgVCl6", "space_group": "C2", "property": "electric field gradients and quadrupole couplings", "method": {"name": "r²SCAN+U+rVV10 (U = 1 eV on V)", "program": "dft", "known_error": "In our tests on 74 crystals, none a known magnet or with a U, 83 quadrupole couplings lay typically 10% from the measured ones, but small ones can be far off, and in four salts with nearly degenerate d orbitals Fe's Mössbauer splittings were mostly 1.6 to 3 times too large."}, "notes": ["The gradients are for atoms at rest. Vzz is the tensor's principal value of largest size. A coupling is the size of eQVzz/h, for the isotope's tabulated quadrupole moment Q (Stone, IAEA, INDC(NDS)-0833, 2021). A site's number counts its element's sites in the structure's order.", "The gradients are those of the magnetic state, whose order, uneven filling of the orbitals or slight distortion can give a site a gradient or an asymmetry that the structure's symmetry forbids. Where it makes a site's atoms differ, the largest is given. An NQR line leaves out the hyperfine field of that order, which would split it.", "The remaining notes are on the crystal's structure and ground state.", "The crystal's structure is within 0.1 Å of space group P312.", "In our tests on five chlorides and bromides, the gap in r²SCAN with a U was up to 1.5 eV too narrow.", "r²SCAN+U+rVV10 can choose the wrong magnetic order, or give one to a crystal that really has none.", "With a U, an order of the d orbitals can distort a crystal far more than it really does."], "caution": "Some of these results are doubtful; see the notes after them.", "values": {"sites": {"Rb": {"Vzz_1e21_V_per_m2": -3.44, "asymmetry": 0.05, "isotope": "87Rb", "quadrupole_coupling_size_MHz": 11.1, "highest_NQR_line_MHz": 5.56}, "Mg": {"Vzz_1e21_V_per_m2": 0.169, "asymmetry": 0.68, "isotope": "25Mg", "quadrupole_coupling_size_MHz": 0.811, "highest_NQR_line_MHz": 0.226}, "V": {"Vzz_1e21_V_per_m2": 7.06, "asymmetry": 0.61, "isotope": "51V", "quadrupole_coupling_size_MHz": 8.87, "highest_NQR_line_MHz": 1.83}, "Cl1": {"Vzz_1e21_V_per_m2": 8.12, "asymmetry": 0.87, "Vzz_axis": "towards a neighbouring V", "isotope": "35Cl", "quadrupole_coupling_size_MHz": 16.0, "highest_NQR_line_MHz": 8.97}, "Cl2": {"Vzz_1e21_V_per_m2": 7.51, "asymmetry": 0.74, "Vzz_axis": "towards a neighbouring V", "isotope": "35Cl", "quadrupole_coupling_size_MHz": 14.8, "highest_NQR_line_MHz": 8.07}, "Cl3": {"Vzz_1e21_V_per_m2": 7.77, "asymmetry": 0.85, "Vzz_axis": "towards a neighbouring V", "isotope": "35Cl", "quadrupole_coupling_size_MHz": 15.4, "highest_NQR_line_MHz": 8.55}}}, "structure": {"cell": {"a": 6.334, "b": 10.97, "c": 7.238, "beta": 90.32}, "sites": [["Rb", "2a", 0, 0, 0], ["Mg", "2b", 0, 0.3332, 0.5], ["V", "2b", 0, 0.6675, 0.5], ["Cl", "4c", 0.1258, 0.5052, 0.6944], ["Cl", "4c", 0.1759, 0.8119, 0.6921], ["Cl", "4c", 0.1914, 0.1805, 0.6909]], "relaxed_in": "r²SCAN+U+rVV10 (U = 1 eV on V)", "starting_structure": "a calculated one from the Alexandria database"}, "ground_state": {"method": "r²SCAN+U+rVV10", "program": "dft", "energy_above_hull_meV_per_atom": 23, "magnetic_order": "ferromagnetic", "kind_of_order_is_decided_in_this_method": false}, "notes_on_the_results": {"notes": ["By Löwdin's projections, Cl1's p orbital along the axis of Vzz holds 1.77 electrons, and the two across it 1.93 each on average; Cl2's p orbital along the axis of Vzz holds 1.77 electrons, and the two across it 1.92 each on average; Cl3's p orbital along the axis of Vzz holds 1.78 electrons, and the two across it 1.93 each on average. These counts move charge from anions to cations, so they compare only between sites with like neighbours, and to about 0.03 electron. In our tests an imbalance of under 0.2 electron followed the gradient poorly.", "Where the asymmetry is near 1, Vzz's sign and axis say little.", "The remaining notes are on the crystal's structure and ground state.", "The crystal's relaxation began in space group P312 with 9 atoms in the primitive cell, and didn't keep that symmetry.", "The magnetic order is undecided, since the lowest states are too close to rank with confidence.", "The gap depends on the order: in r²SCAN+U+rVV10 and on the same k-points, another state, with opposed spins and no net moment, has a gap that is 0.09 eV wider.", "The electrons with a U may settle in several states, and this is the lowest that a search found in this cell."]}, "run_times": {"this_property": ["r²SCAN+U+rVV10 single point with electric field gradients (9 atoms, 144 k-points, spin-polarised): 36 s on 16 vCPUs (Intel Xeon).", "r²SCAN+U+rVV10 single point (9 atoms, 144 k-points, spin-polarised): 40 s on 16 vCPUs (Intel Xeon).", "Together these used 20 vCPU-minutes."]}}